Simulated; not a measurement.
{"defect": "Ti in place of Hf", "place": "2.2 Å from the electrode's outer plane at interface 1", "stack": "amorphous HfO₂ between Ti₃AlC(001) electrodes", "series": ["Ti in place of the oxide's cation, in a stack of amorphous HfO₂ between Ti₃AlC(001) electrodes, by its depth", "Impurities in place of the oxide's cation at interface 1, in a stack of amorphous HfO₂ between Ti₃AlC(001) electrodes, by the element", "Ti in place of the oxide's cation at the interface, for amorphous HfO₂ between electrodes, by the electrode"], "model": "The clean cell has 285 atoms and an area of 139 Å², with sides of 11.8 and 11.8 Å. It repeats the electrode and the oxide with no vacuum, so it's a shorted capacitor with two interfaces, whose outer planes of metal are 18.5 Å apart. The electrode is 5 atomic planes of cubic antiperovskite Ti₃AlC(001), ending in its planes of Ti and Al, as a stand-in for TiAlC. It has r²SCAN's lattice. The oxide has its exact formula, with no further oxygen for the electrode. So thin a glass lies partly in layers along the electrodes. The learned potential PET-MAD melted the oxide and cooled it over 19 ps to its bulk's density, with springs that kept the electrode whole and the layers from mixing. r²SCAN took the lowest of 3 such stacks, tried 14 local disturbances on it (none of the last round lowered it by over 0.06 eV), and relaxed its atoms and period. It is one model, and a real interface has many structures. A barrier comes from a straight line through the oxide's inner potentials, extended towards the metal, though in a glass they can bend. ", "method": "Plane-wave PAW DFT, with waves that fade out about a cutoff of 510 eV and end at 561, a shifted 2×2×1 k-mesh and 0.2 eV of Gaussian smearing, extrapolated to none. The meta-GGA r²SCAN relaxed all the atoms. The screened hybrid HSE06, the meta-GGA LAK and the GGA PBEsol are single points on its structures. Each functional's last run had a search for lower electronic states, and a free spin unless a note says otherwise. A hybrid gives the oxide the widest gap of these, and is the least suited to the metal. The learned potential PET-MAD relaxed 12 starts at this site. r²SCAN relaxed 3 of the resulting forms. Before r²SCAN's lowest form was chosen, another learned potential relaxed 64 distortions of the best so far, and r²SCAN relaxed 1 of the new forms that it gave. The lattice is the clean stack's. Every formation energy includes r²SCAN's step to a 4×4×1 mesh, which is −0.00 eV. The oxide's band edges are its bulk's in the same functional, lined up by the potential at its inner atoms. A glass's lie in the tails of its bands. The cell is neutral, so any charge on the defect comes from the electrodes, whose Fermi level sets it. Every value is for this cell's 7.2 × 10¹³ defects per cm², with no correction to a lone defect. Inside the oxide that density favours smaller charges, lowers a positive defect's levels and raises a negative one's. No value has vibrations or temperature.", "known_errors": "Against 10 measured barriers for electrons, in stacks with stoichiometric interfaces, HSE06 was 1.34 eV off on average (42% of their size), mostly too low. That failed our check, as it did no better between like cases than predicting no change. Against 8 measured barriers for electrons, in stacks with oxidised interfaces, HSE06 was 0.80 eV off on average (25% of their size), mostly too low. That failed our check, as it did no better between like cases than predicting no change. A defect's shift of the barrier had the measured sign in 9 of 9 cases in HSE06, as a median over sites, though 7 of those medians were under 0.1 eV. No formation energy or size of a shift was checked. Where this model's barriers differ from a real gate's, a defect inside the oxide can take another charge there, and its energy differs by about its charge times that. In r²SCAN, doubling the cell's area (at one k-point) lowered the formation energies of charged defects inside the oxide by 0.07 to 0.21 eV in HfO₂ (four cases, averaging 3.5% of their mean size) and by 0.4 to 0.5 eV in SiO₂ (three, 23%). It moved two in amorphous Al₂O₃ by −0.1 and +0.7 eV, the second of which had rebuilt the small cell's glass, and two at an interface by up to 0.06 eV. A harder search, from other random starts, agreed within 0.02 eV in 22 of 23 sampled cases, and lowered one O vacancy in a glass by 1.4 eV (23%). Both used only PET-MAD. Further starts from another learned potential lowered 5 of 50 cases by over 0.1 eV, by a median of 0.4 eV (19%) and up to 4.8, and the method says whether this case had those. No search annealed, so a lower form can still be missed, above all in a glass.", "notes": ["In r²SCAN the bonding also changed over 5 Å from the defect (Hf130–O248), which is particular to this model, and the bands' shifts include that dipole.", "In r²SCAN and PBEsol the oxide's inner atoms hold a little charge at the Fermi level, in the tails of the electrode's states or in states of their own.", "With a free spin HSE06 makes a false magnet of this electrode (0.10 μB on its average atom), which its values here include.", "In HSE06 and LAK the spins of far atoms differ from the clean stack's, which adds noise to that energy."], "conventions": "A formation energy exchanges atoms with hcp Ti and hcp Hf. A solid element has its r²SCAN structure and no spin, and a hybrid's energy for a metal is a doubtful zero. Edges and peaks count from the Fermi level, and the near atoms' places from the defect, with z rising through the oxide from interface 1 to 2. The barrier runs from the Fermi level to the oxide's conduction edge. The bands' shift fades towards a far electrode because the two are shorted. The barrier's shift follows that of the bands back to the nearer interface, and a positive one raises the electrode's effective work function. A peak is one in the density of Kohn–Sham states on the oxide's atoms near the defect, between −5 and +2.8 eV, and isn't a charge transition level. An orbital of both spins that lay wholly on those atoms would count as two states.", "the_site_in_the_clean_stack_in_r²SCAN": [{"atom": "Hf170", "bonds_angstrom": ["O 2.01", "O 2.09", "O 2.09", "O 2.18", "O 2.27", "Al 3.02"], "bader_charge": 2.38}], "formation_energy_eV": {"HSE06": 0.44, "LAK": 0.59, "r²SCAN": 0.72, "PBEsol": 0.84}, "electron_barrier_of_the_clean_interface_eV": {"HSE06": 1.19, "LAK": 0.94, "r²SCAN": 0.91, "PBEsol": 0.75}, "shift_of_that_barrier_eV": {"HSE06": 0.21, "LAK": 0.16, "r²SCAN": 0.17, "PBEsol": 0.15}, "agreement_of_the_functionals": {"formation_energy": "the same sign in all, with a spread of 0.40 eV, or 62% of its mean size", "shift_of_the_barrier": "the same sign in all, with a spread of 0.06 eV, or 35% of its mean size"}, "relaxed_structure": {"r²SCAN": {"bonds_angstrom": {"Ti286": {"O269": 1.89, "O145": 2.04, "O179": 2.13, "O201": 2.16, "Al87": 2.79}}, "new_bonds_between_host_atoms_angstrom": {"Hf113–O117": 2.3}, "broken_bonds_angstrom": {"Hf130–O248": 2.91, "Hf264–O269": 3.04}, "largest_move_of_a_host_atom_angstrom": {"within 5 Å": 0.76, "beyond": 0.2}, "near_atoms_angstrom": {"Ti286": [0.0, 0.0, 0.0], "O269": [1.13, -1.23, 0.89], "O145": [0.88, 1.83, -0.23], "O179": [-1.9, -0.95, -0.19], "O201": [-1.17, 0.85, 1.61], "Al87": [1.02, -0.95, -2.42], "Ti81": [1.15, 1.85, -2.16], "O117": [-1.16, -1.92, 2.14], "Ti88": [-1.9, -1.21, -2.19], "Hf142": [2.49, -2.08, -0.41], "O237": [-2.54, 2.11, -0.44], "Hf137": [-3.31, 0.46, 0.66], "Al85": [-1.96, 2.02, -2.17], "Hf111": [-0.29, 2.45, 2.58], "O263": [1.72, 2.26, 2.28], "Hf108": [0.6, -3.08, 2.01], "Hf239": [-1.45, -0.42, 3.42]}}}, "other_minima_without_the_electronic_search": {"r²SCAN": [{"eV_higher": 1.39, "bonded_to": "four O", "spin_in_the_oxide_muB": 0.9}]}, "electrons": {"HSE06": {"oxide_edges_nearest_the_defect_in_the_clean_stack_eV": {"valence": -4.37, "conduction": 1.18}, "those_edges_as_the_layer_of_defects_shifts_them_eV": {"valence": -4.31, "conduction": 1.24}, "peaks_that_it_adds_in_that_gap": [{"eV": -1.44, "state": "filled", "states_on_the_near_atoms": 0.7, "mostly_on": ["Ti286"]}], "bader_electrons_gained_by_the_electrode": -0.22, "bader_charges": {"Ti286": 1.77, "O269": -1.35, "O145": -1.39, "O179": -1.45, "O201": -1.39, "Al87": -1.28}, "their_changes_from_the_clean_stack": {"O269": 0.02, "O145": 0.02, "O179": 0.02, "O201": -0.01, "Al87": 0.03}, "spin_on_the_near_atoms_muB": 1.55, "shift_of_the_oxide's_bands_eV_by_distance_from_that_interface": {"4 Å": 0.05, "7 Å": 0.13, "9 Å": 0.13, "12 Å": 0.09, "14 Å": 0.04}}, "LAK": {"oxide_edges_nearest_the_defect_in_the_clean_stack_eV": {"valence": -3.65, "conduction": 0.93}, "those_edges_as_the_layer_of_defects_shifts_them_eV": {"valence": -3.62, "conduction": 0.96}, "peaks_that_it_adds_in_that_gap": [{"eV": -0.71, "state": "filled", "states_on_the_near_atoms": 0.7, "mostly_on": ["Ti286"]}], "bader_electrons_gained_by_the_electrode": -0.22, "bader_charges": {"Ti286": 1.78, "O269": -1.33, "O145": -1.38, "O179": -1.42, "O201": -1.39, "Al87": -1.57}, "their_changes_from_the_clean_stack": {"O269": 0.03, "O145": 0.02, "O179": 0.02, "O201": -0.01, "Al87": 0.03}, "spin_on_the_near_atoms_muB": 1.29, "shift_of_the_oxide's_bands_eV_by_distance_from_that_interface": {"4 Å": 0.03, "7 Å": 0.1, "9 Å": 0.1, "12 Å": 0.07, "14 Å": 0.04}}, "r²SCAN": {"oxide_edges_nearest_the_defect_in_the_clean_stack_eV": {"valence": -3.54, "conduction": 0.9}, "those_edges_as_the_layer_of_defects_shifts_them_eV": {"valence": -3.51, "conduction": 0.94}, "peaks_that_it_adds_in_that_gap": [{"eV": -0.58, "state": "filled", "states_on_the_near_atoms": 0.7, "mostly_on": ["Ti286"]}], "bader_electrons_gained_by_the_electrode": -0.2, "bader_charges": {"Ti286": 1.73, "O269": -1.31, "O145": -1.36, "O179": -1.41, "O201": -1.36, "Al87": -1.31}, "their_changes_from_the_clean_stack": {"O269": 0.03, "O145": 0.02, "O179": 0.02, "O201": -0.01, "Al87": 0.03}, "spin_on_the_near_atoms_muB": 1.13, "shift_of_the_oxide's_bands_eV_by_distance_from_that_interface": {"4 Å": 0.04, "7 Å": 0.11, "9 Å": 0.11, "12 Å": 0.07, "14 Å": 0.04}}, "PBEsol": {"oxide_edges_nearest_the_defect_in_the_clean_stack_eV": {"valence": -3.14, "conduction": 0.75}, "those_edges_as_the_layer_of_defects_shifts_them_eV": {"valence": -3.11, "conduction": 0.78}, "peaks_that_it_adds_in_that_gap": [{"eV": -0.19, "state": "at the Fermi level", "states_on_the_near_atoms": 0.8, "mostly_on": ["Ti286"]}], "bader_electrons_gained_by_the_electrode": -0.21, "bader_charges": {"Ti286": 1.65, "O269": -1.25, "O145": -1.31, "O179": -1.37, "O201": -1.3, "Al87": -1.02}, "their_changes_from_the_clean_stack": {"O269": 0.04, "O145": 0.02, "O179": 0.02, "O201": -0.01, "Al87": 0.04}, "spin_on_the_near_atoms_muB": 0.74, "shift_of_the_oxide's_bands_eV_by_distance_from_that_interface": {"4 Å": 0.03, "7 Å": 0.09, "9 Å": 0.09, "12 Å": 0.06, "14 Å": 0.03}}}, "run_times": ["search of the defect's forms with the learned potential PET-MAD (285 atoms): 147 s on 16 vCPUs (AMD EPYC).", "relaxation with r²SCAN (285 atoms): 162 s on 16 vCPUs (AMD EPYC).", "single point with r²SCAN, 3 runs (285 atoms): 2,310 to 5,946 s each on 32 vCPUs (AMD EPYC, AMD EPYC 9755).", "relaxation with r²SCAN, 5 runs (285 atoms): 1,039 to 3,533 s each on 32 vCPUs (AMD EPYC, AMD EPYC 9755).", "relaxations with a learned potential, and not DFT (285 atoms): 13 s on one shared H100.", "single point with r²SCAN (285 atoms): 148 s on one H200.", "single point with r²SCAN (285 atoms): 2,709 s on 60 vCPUs (Intel Xeon).", "single point with HSE06 (285 atoms): 978 s on one H200.", "run in the DFT code that needed a larger machine (285 atoms): 8,096 s on 60 vCPUs (Intel Xeon).", "single point with HSE06 (285 atoms): 977 s on one H100.", "single point with LAK, 2 runs (285 atoms): 3,416 to 7,775 s each on 32 vCPUs (AMD EPYC, AMD EPYC 9755).", "single point with PBEsol, 2 runs (285 atoms): 959 to 3,649 s each on 32 vCPUs (Intel Xeon)."]}